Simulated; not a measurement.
{"formula": "SrAgZnAl2", "space_group": "Imm2", "property": "electric field gradients and quadrupole couplings", "method": {"name": "r²SCAN", "program": "dft", "known_error": "In our tests on 74 crystals, 83 quadrupole couplings of various elements lay typically 10% from the measured ones, and within 25% four times in five, though small ones can be far off."}, "notes": ["The gradients are for atoms at rest. Vzz is the tensor's principal value of largest size. A coupling is the size of eQVzz/h, for the isotope's tabulated quadrupole moment Q (Stone, IAEA, INDC(NDS)-0833, 2021). A site's number counts its element's sites in the structure's order."], "caution": "Some of these results are doubtful; see the notes after them.", "structure": {"cell": {"a": 4.443, "b": 4.424, "c": 10.959}, "sites": [["Sr", "2a", 0, 0, 0], ["Ag", "2b", 0, 0.5, 0.2506], ["Zn", "2a", 0, 0, 0.6145], ["Al", "2a", 0, 0, 0.3792], ["Al", "2b", 0, 0.5, 0.7443]], "relaxed_in": "r²SCAN", "starting_structure": "a calculated one from the Alexandria database"}, "values": {"sites": {"Sr": {"Vzz_1e21_V_per_m2": 1.52, "asymmetry": 0.38, "isotope": "87Sr", "quadrupole_coupling_size_MHz": 11.2, "highest_NQR_line_MHz": 1.85}, "Ag": {"Vzz_1e21_V_per_m2": -1.1, "asymmetry": 0.5}, "Zn": {"Vzz_1e21_V_per_m2": 1.88, "asymmetry": 0.11, "isotope": "67Zn", "quadrupole_coupling_size_MHz": 5.55, "highest_NQR_line_MHz": 1.66}, "Al1": {"Vzz_1e21_V_per_m2": -0.58, "asymmetry": 0.09, "Vzz_axis": "along a", "isotope": "27Al", "quadrupole_coupling_size_MHz": 2.04, "highest_NQR_line_MHz": 0.612}, "Al2": {"Vzz_1e21_V_per_m2": -0.97, "asymmetry": 0.86, "Vzz_axis": "along c", "isotope": "27Al", "quadrupole_coupling_size_MHz": 3.42, "highest_NQR_line_MHz": 0.926}}}, "ground_state": {"method": "r²SCAN", "program": "dft", "energy_above_hull_meV_per_atom": 60, "magnetic_order": "none"}, "notes_on_the_results": {"notes": ["At Al1, a coarser mesh of k-points changes the gradient by 5%.", "By Löwdin's projections, Al1's p orbital along the axis of Vzz holds 0.82 electrons, and the two across it 0.87 each on average; Al2's p orbital along the axis of Vzz holds 0.89 electrons, and the two across it 0.86 each on average. These counts move charge from anions to cations, so they compare only between sites with like neighbours, and to about 0.03 electron. In our tests an imbalance of under 0.2 electron followed the gradient poorly.", "At Sr, Ag and Zn, a coarser mesh of k-points may change the gradient by up to a quarter, or by 0.04 × 10²¹ V/m² where it is small.", "Where the asymmetry is near 1, Vzz's sign and axis say little."]}, "run_times": {"this_property": ["r²SCAN single point with electric field gradients (5 atoms, 3,840 k-points): 18 s on 16 vCPUs (AMD EPYC).", "r²SCAN single point with electric field gradients (5 atoms, 1,600 k-points): 27 s on 4 vCPUs (AMD EPYC).", "r²SCAN single point (5 atoms, 864 k-points): 25 s on 4 vCPUs (AMD EPYC).", "Together these used 8.3 vCPU-minutes."]}}